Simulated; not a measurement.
{"formula": "Cs2Na2IrO4", "space_group": "C2/m", "property": "electric field gradients and quadrupole couplings", "method": {"name": "r²SCAN", "program": "dft", "known_error": "These runs use the DFT code's usual PAW data, as the ground state did."}, "notes": ["The gradients are for atoms at rest. Vzz is the tensor's principal value of largest size. A coupling is the size of eQVzz/h, for the isotope's tabulated quadrupole moment Q (Stone, IAEA, INDC(NDS)-0833, 2021). A site's number counts its element's sites in the structure's order.", "Spin–orbit coupling is left out, which can move the gradients at and beside Ir. In our tests it moved some heavy elements' by next to nothing, and Bi's in Bi₂Se₃ by over half.", "The gradients are those of the magnetic state, whose order, uneven filling of the orbitals or slight distortion can give a site a gradient or an asymmetry that the structure's symmetry forbids. Where it makes a site's atoms differ, the largest is given. An NQR line leaves out the hyperfine field of that order, which would split it.", "The gradient at Ir depends on how its open d shell is filled, which spin–orbit coupling, left out here, can change. In our tests on four salts of Fe with nearly degenerate d orbitals, the splittings were mostly 1.6 to 3 times too large.", "The remaining notes are on the crystal's structure and ground state.", "With spin–orbit coupling a gap in r²SCAN is usually too narrow, so it needn't be nearer the real one than the gap without.", "The magnetic orders were compared without spin–orbit coupling, which is strong on Ir, and can change which is lowest.", "r²SCAN can choose the wrong magnetic order, or give one to a crystal that really has none."], "caution": "Some of these results are doubtful; see the notes after them.", "structure": {"cell": {"a": 11.974, "b": 5.915, "c": 9.6, "beta": 104.26}, "sites": [["Cs", "4i", 0.1636, 0, 0.3628], ["Cs", "4i", 0.1734, 0, 0.7432], ["Na", "4i", 0.2839, 0, 0.0749], ["Na", "4i", 0.4757, 0, 0.8439], ["Ir", "2a", 0, 0, 0], ["Ir", "2d", 0, 0.5, 0.5], ["O", "4i", 0.3759, 0, 0.5932], ["O", "4i", 0.3947, 0, 0.3128], ["O", "8j", 0.1166, 0.2289, 0.0293]], "relaxed_in": "r²SCAN", "starting_structure": "a calculated one from the Materials Project"}, "values": {"sites": {"Cs1": {"Vzz_1e21_V_per_m2": 7.65, "asymmetry": 0.12, "isotope": "133Cs", "quadrupole_coupling_size_MHz": 0.635, "highest_NQR_line_MHz": 0.136}, "Cs2": {"Vzz_1e21_V_per_m2": 8.65, "asymmetry": 0.51, "isotope": "133Cs", "quadrupole_coupling_size_MHz": 0.717, "highest_NQR_line_MHz": 0.15}, "Na1": {"Vzz_1e21_V_per_m2": 1.08, "asymmetry": 0.87, "isotope": "23Na", "quadrupole_coupling_size_MHz": 2.71, "highest_NQR_line_MHz": 1.52}, "Na2": {"Vzz_1e21_V_per_m2": -1.51, "asymmetry": 0.1, "isotope": "23Na", "quadrupole_coupling_size_MHz": 3.79, "highest_NQR_line_MHz": 1.9}, "Ir1": {"Vzz_1e21_V_per_m2": 53.6, "asymmetry": 0.01, "Vzz_axis": "along c", "isotope": "191Ir", "quadrupole_coupling_size_MHz": 1057, "highest_NQR_line_MHz": 528}, "Ir2": {"Vzz_1e21_V_per_m2": 51.6, "asymmetry": 0.18, "Vzz_axis": "along b", "isotope": "191Ir", "quadrupole_coupling_size_MHz": 1018, "highest_NQR_line_MHz": 512}, "O1": {"Vzz_1e21_V_per_m2": -6.22, "asymmetry": 0.29, "isotope": "17O", "quadrupole_coupling_size_MHz": 3.85, "highest_NQR_line_MHz": 1.14}, "O2": {"Vzz_1e21_V_per_m2": -6.95, "asymmetry": 0.3, "isotope": "17O", "quadrupole_coupling_size_MHz": 4.3, "highest_NQR_line_MHz": 1.27}, "O3": {"Vzz_1e21_V_per_m2": -6.73, "asymmetry": 0.17, "isotope": "17O", "quadrupole_coupling_size_MHz": 4.16, "highest_NQR_line_MHz": 1.24}}}, "ground_state": {"method": "r²SCAN", "program": "dft", "energy_above_hull_meV_per_atom": 4, "magnetic_order": "antiferromagnetic"}, "notes_on_the_results": {"notes": ["By Löwdin's projections in the DFT code, Ir1's d orbitals hold 6.94 electrons, and dxy + dx²−y² − (dxz + dyz)/2 − dz² is −0.73, with z along the axis of Vzz; Ir2's d orbitals hold 6.94 electrons, and dxy + dx²−y² − (dxz + dyz)/2 − dz² is −0.73, with z along the axis of Vzz. These counts move charge from anions to cations, so they compare only between sites with like neighbours, and to about 0.03 electron. A positive imbalance makes Vzz more positive, but uneven p orbitals, which aren't counted, often outweigh it.", "The gradient at Ir1 and Ir2 is less sure than the known error says.", "Where the asymmetry is near 1, Vzz's sign and axis say little.", "The remaining notes are on the crystal's structure and ground state.", "The ground state's band edges weren't searched for again with spin–orbit coupling, so its gap with that may be too wide.", "Without a U, the gap in r²SCAN of a compound with moments on an open d shell can be several times too narrow."]}, "run_times": {"this_property": ["r²SCAN single point with electric field gradients (36 atoms, 72 k-points, spin-polarised): 1.8 min on 16 vCPUs (Intel Xeon).", "r²SCAN single point (36 atoms, 72 k-points, spin-polarised): 74 s on 16 vCPUs (AMD EPYC).", "Together these used 49 vCPU-minutes."]}}